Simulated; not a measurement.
{"formula": "CoAl2Br8", "space_group": "C2/m", "property": "band gap", "method": {"name": "HSE06, without phonons or spin–orbit coupling", "program": "dft", "known_error": "In our tests on 44 magnetic insulators of 3d metals, HSE06 missed the measured gap, mostly an edge of absorption, by 0.7 eV on average, and was usually too wide."}, "notes": ["Whether the gap is direct is judged in the zone of the magnetic cell, which is twice as large as the crystal's primitive cell and folds its bands.", "Excitations within a partly filled d shell can absorb light far below this gap.", "The remaining notes are on the crystal's structure and ground state.", "r²SCAN+U+rVV10 can choose the wrong magnetic order, or give one to a crystal that really has none."], "caution": "The crystal's structure or ground state is in some doubt; see the notes after the results.", "values": {"band_gap_eV": 3.71, "gap_type": "direct", "least_direct_gap_eV": 3.71, "sizes_of_the_largest_moments_within_atomic_spheres_μB": {"Co": 2.68}}, "structure": {"cell": {"a": 13.209, "b": 8.002, "c": 6.227, "beta": 92.47}, "sites": [["Co", "2a", 0, 0, 0], ["Al", "4i", 0.1748, 0, 0.623], ["Br", "4i", 0.1699, 0, 0.2492], ["Br", "4i", 0.3402, 0, 0.7312], ["Br", "8j", 0.0837, 0.2228, 0.7628]], "relaxed_in": "r²SCAN+U+rVV10 (U = 2.3 eV on Co)", "starting_structure": "a calculated one from the Alexandria database"}, "ground_state": {"method": "r²SCAN+U+rVV10", "program": "dft", "energy_above_hull_meV_per_atom": 8, "band_gap_eV": 2.74, "magnetic_order": "antiferromagnetic"}, "notes_on_the_results": {"notes": ["The remaining notes are on the crystal's structure and ground state.", "The crystal's relaxation moved far from the starting structure."]}, "run_times": {"this_property": ["HSE06 single point with band energies (22 atoms, 16 k-points, bands at 5 k-points, spin-polarised): 53 s on 32 vCPUs (Intel Xeon)."]}}